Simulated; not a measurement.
{"step": "CH3* → CH2* + H*", "covered_by": "Si*, 25 in the cell, or 15.8 a nm²", "face": "PtSi(011)", "about": "Part of a network of reactions for the thermal atomic layer deposition of PtSi on itself. The slab was cut from the crystal at rev-vdW-DF2's lattice (a = 5.657, b = 3.626, c = 5.967 Å), and is 8.2 Å thick, with its lowest 50% of atoms held and Si outermost. In rev-vdW-DF2 it had the lowest surface energy of 37 endings of 9 low-index faces that aren't polar, each in its smallest cell, at chemical potentials midway between those of the film's equilibria with its two neighbouring solids. In rev-vdW-DF2's tests of this slab with Cl, CO and an adatom, a finer k-mesh than the energies' moved an energy of adsorption by up to 0.02 eV (1.4%), and more held layers by 0.11 eV (9.7%), where the percentages are of those energies' mean size.", "method": "Plane-wave PAW DFT in our DFT code. rev-vdW-DF2 made the structures and vibrations, from starts that learned potentials proposed, and r²SCAN+rVV10, optB88-vdW and RPBE are single points on those structures. optB88-vdW is close kin to rev-vdW-DF2, so their agreement shows little. RPBE has no dispersion, so it binds large fragments too weakly, to the slab and to each other. A star marks what is adsorbed. Energies are electronic, with no zero-point energy unless they say so. PET-MAD ran with D3 dispersion. The slab is Pt48Si48, with its lowest 48 atoms held, in a cell of 1.58 nm² by 27.5 Å, with a dipole correction. Its k-mesh is 2×2 shifted for structures and 2×2 shifted for energies, which are extrapolated from a Gaussian smearing of 0.2 eV. Each energy had a search for lower electronic states. rev-vdW-DF2's also tested for a magnet, and the other methods have spin only where it found one. In a bond or a structure the slab's atoms are marked (s) and the layer's (l), and z is from the slab's highest atom under the layer alone. Atoms count as bonded within 1.22 times the sum of their covalent radii plus 0.1 Å, and hollows of different stacking aren't told apart. Wavenumbers are with the slab held still, so by the reduced mass the stretch of a bond to one of its atoms is too low, by up to about half where that atom is much the lighter. The layer is held still too, so the stretch of a heavy atom's bond to one of its light atoms can be several times too low. The layer serves as the surface. Its atoms stay near their places in the lowest arrangement found in which all touch the slab, and none of the slab's moves by over about 1.8 Å. Each energy is taken against that layer alone. Whatever the equation names is added to the whole layer. Whether such a layer would form, or last at a process's temperature, isn't tested here. Each reactant and product is at its lowest found, in a cell of its own with the whole layer.", "the_layer_alone_in_rev-vdW-DF2": {"copies_by_their_bonds": {"Si to 1 Pt and 1 Si": 13, "Si to 1 Si": 7, "Si to 1 Pt and 2 Si": 2, "Si to 2 Pt and 1 Si": 2, "no bond to the slab": 1}, "contacts_of_bonding_length_between_copies": {"Si–Si": 39}, "it_rebuilds_the_face": "It moves atoms of the slab by up to about 0.8 Å."}, "search": "The learned potential PET-MAD began 18 scans and 40 guesses with the bonds half made, and refined the lowest. DFT tried 2 of its lowest paths, and a lower one may exist. Moves between sites are taken to be faster than the step.", "known_errors": ["Against 15 barriers of small molecules on Ru, Rh, Ir and NiAl, derived from measurements (three are those of functionals that match molecular beams, one of them RPBE), the mean absolute error was 0.41 eV (46% of the mean size) in rev-vdW-DF2, 0.50 (55%) in r²SCAN+rVV10, 0.35 (39%) in optB88-vdW and 0.16 (18%) in RPBE. On average rev-vdW-DF2 put the 7 from the gas 0.56 eV (77%) too low, the 5 splittings on the surface 0.29 eV (31%) too low and the 3 recombinations 0.28 eV (22%) too high. In rev-vdW-DF2, 29 differences between them of over 0.2 eV (0.87 on average) were 58% off, and 86% had the right sign. So rev-vdW-DF2 missed our pass mark (0.2 eV and 25%, with differences under 50% off and 85% right in sign). RPBE met it. Trends between faces are barely tested. No measured case had a halogen, a precursor or a large ligand, or was on Mo or a silicide.", "That check is of clean faces. Among spectators only two values were checked, water's binding among O on Ru and CO's barrier to burning among O on Rh (with 0.44 of a layer, against the measured 0.5), and the mean absolute error was 0.18 eV (20% of the mean size) in rev-vdW-DF2, 0.33 (37%) in r²SCAN+rVV10, 0.18 (21%) in optB88-vdW and 0.27 (30%) in RPBE. These are too few for a pass.", "A lower arrangement may exist. A fragment that is no step's reactant has seldom had such a start.", "Of 161 random states and tops on covered faces, a search twice as long from another seed found one lower by over 0.1 eV for 29 (18%), by 1.12 eV at most, and only a higher one for 25. It found one for 1 of the 2 that had none.", "In 14 random cases with no spin in the narrower cells, VASP's r²SCAN+rVV10 gave the saddles' heights over their two ends within 0.008 eV of this program's on average (1.0% of their mean size), and 0.04 eV at worst."], "outcome": "The top is a saddle that was converged on DFT's forces, with a negative curvature along its mode. DFT relaxations from its two sides gave the structures before and after it. Those could stop at 0.05 eV/Å, so either may be a shelf and no true minimum.", "top_above_the_reactants_eV": {"covered": {"rev-vdW-DF2": 2.27, "r²SCAN+rVV10": 2.38, "optB88-vdW": 2.36, "RPBE": 2.35, "range": "0.11 eV, 5% of their mean size (0.11 eV without RPBE)"}, "clean": {"rev-vdW-DF2": 1.88, "r²SCAN+rVV10": 2.0, "optB88-vdW": 1.95, "RPBE": 2.07}}, "top_above_the_products_eV": {"covered": {"rev-vdW-DF2": 2.09, "r²SCAN+rVV10": 2.24, "optB88-vdW": 2.16, "RPBE": 1.93, "range": "0.31 eV, 15% of their mean size (0.15 eV without RPBE)"}, "clean": {"rev-vdW-DF2": 1.01, "r²SCAN+rVV10": 1.17, "optB88-vdW": 1.05, "RPBE": 1.07}}, "reaction_energy_eV": {"covered": {"rev-vdW-DF2": 0.18, "r²SCAN+rVV10": 0.14, "optB88-vdW": 0.2, "RPBE": 0.42, "range": "0.28 eV, 119% of their mean size (0.06 eV without RPBE)", "signs": "agree"}, "clean": {"rev-vdW-DF2": 0.87, "r²SCAN+rVV10": 0.83, "optB88-vdW": 0.9, "RPBE": 1.0}}, "rise_of_the_top_from_the_clean_face_eV": {"rev-vdW-DF2": 0.44, "r²SCAN+rVV10": 0.62, "optB88-vdW": 0.33, "RPBE": 0.42, "range": "0.29 eV, 64% of their mean size (0.29 eV without RPBE)", "signs": "agree"}, "rates": {"about": "By transition-state theory, at kT/h over the highest in free energy of the top and the two sides, with no tunnelling, diffusion or count of equivalent paths. Where two fragments meet, a constant is per site, and is to be multiplied by both coverages. The adsorbate's atoms vibrate harmonically on a rigid slab, with imaginary modes and those under 50 cm⁻¹ raised to that, which understates the entropy of what is loosely bound. They leave out the layer's own vibrations and the entropy of its arrangements.", "°C": [200, 300, 400], "forward": {"rev-vdW-DF2_zero_point_change_to_the_top_eV": -0.19, "rev-vdW-DF2_prefactor_over_the_top_at_300_°C_per_s": "1.9e+12", "log10_rate_constant_per_s": {"rev-vdW-DF2": [-9.9, -6.0, -3.2], "r²SCAN+rVV10": [-11.1, -7.0, -4.1], "optB88-vdW": [-10.9, -6.8, -3.9], "RPBE": [-10.8, -6.7, -3.8], "range": [1.2, 1.0, 0.9], "range_without_RPBE": [1.2, 1.0, 0.9]}}, "backward": {"rev-vdW-DF2_zero_point_change_to_the_top_eV": -0.11, "rev-vdW-DF2_prefactor_over_the_top_at_300_°C_per_s": "1.8e+13", "log10_rate_constant_per_s": {"rev-vdW-DF2": [-7.9, -4.1, -1.5], "r²SCAN+rVV10": [-9.5, -5.5, -2.6], "optB88-vdW": [-8.7, -4.8, -2.0], "RPBE": [-6.2, -2.7, -0.3], "range": [3.3, 2.8, 2.3], "range_without_RPBE": [1.6, 1.4, 1.1]}}}, "in_rev-vdW-DF2": {"apart": {"CH3*": "C to 1 Si", "CH2*": "C to 2 Si", "H*": "H to 1 Si"}, "along_the_path": {"before": {"eV_against_the_top_on_the_structures_mesh": -1.96, "parting_C1–H3_Å": 1.1, "bonded": "C to 1 Si"}, "top": {"eV_against_the_top_on_the_structures_mesh": 0.0, "parting_C1–H3_Å": 1.85, "bonded": "C to 1 Si; H to 1 Si"}, "after": {"eV_against_the_top_on_the_structures_mesh": -0.35, "parting_C1–H3_Å": 3.67, "bonded": "C to 1 Si; H to 1 Si"}}, "at_the_top": {"bonds_to_the_slab_Å": {"C1–Si(l)": [1.79], "H3–Si(l)": [1.63]}, "own_bonds_Å": {"C1–H2": 1.1, "C1–H4": 1.09}, "bader_charge_e": -1.26, "bader_charges_e": {"C1": -0.98, "H2": 0.03, "H3": -0.35, "H4": 0.04}, "work_function_eV": {"the_layer_alone": 4.58, "with_it": 4.5}, "wavenumbers_cm-1": "593i 157 323 462 635 667 694 822 1157 1316 3000 3090", "structure_Å": "C1 0.00 0.00 3.94; H2 -0.60 0.85 4.28; H3 1.42 1.00 3.29; H4 0.62 -0.46 4.72; Si(l) -0.53 -0.93 2.50; Si(l) 2.49 1.81 2.37"}}, "doubts": ["Some of these results are doubtful; see the notes after them."], "notes_on_the_results": {"doubts": ["CH3* moves distant atoms of the slab or the layer by up to 0.87 Å, so its energy may include a change of the face itself.", "In rev-vdW-DF2 1 of 4 starts of CH2* on the clean face didn't stay as they were. The lowest of those moved an atom of the surface by 1.7 Å, 0.03 eV below the given state, which may be short-lived.", "H* moves distant atoms of the slab or the layer by up to 0.87 Å, so its energy may include a change of the face itself.", "In rev-vdW-DF2 1 of 5 starts of H* didn't stay as they were. The lowest of those moved an atom of the surface by 1.7 Å, 0.22 eV below the given state, which may be short-lived.", "The top moves an atom of the slab or the layer by 0.88 Å, so it doesn't simply lie on the face as that was cut."]}, "run_times": ["a search for a fragment's layers with the learned potential PET-MAD (124 atoms): 2,722 s on 16 vCPUs (AMD EPYC).", "anneals by molecular dynamics, and relaxations with a learned potential, and not DFT (121 atoms): 119 s on one shared H100.", "relaxations with a learned potential, and not DFT (121 atoms): 1 s on one shared H100.", "rev-vdW-DF2 relaxation of a slab in our DFT code, 5 runs (121 atoms): 138 to 180 s each on 16 vCPUs (AMD EPYC).", "rev-vdW-DF2 single point on a slab in our DFT code, with a search for lower electronic states, 4 runs (121 to 125 atoms): 43 to 1,609 s each on 16 vCPUs (AMD EPYC, Intel Xeon).", "a search for a fragment's poses with the learned potential PET-MAD (125 atoms): 185 s on 16 vCPUs (Intel Xeon).", "a search for a step's saddles with the learned potential PET-MAD (125 atoms): 1,913 s on 16 vCPUs (AMD EPYC).", "rev-vdW-DF2 search for a saddle and its ends in our DFT code, with the learned potential PET-MAD choosing the steps (125 atoms): 2,131 s on 16 vCPUs (Intel Xeon).", "r²SCAN+rVV10 single point on a slab in our DFT code, with a search for lower electronic states, 2 runs (121 to 125 atoms): 171 to 398 s each on 16 vCPUs (AMD EPYC, Intel Xeon).", "optB88-vdW single point on a slab in our DFT code, with a search for lower electronic states, 2 runs (121 to 125 atoms): 41 to 75 s each on 16 vCPUs (AMD EPYC).", "RPBE single point on a slab in our DFT code, with a search for lower electronic states, 2 runs (121 to 125 atoms): 62 to 88 s each on 16 vCPUs (Intel Xeon).", "rev-vdW-DF2 force constants of an adsorbate by finite differences in our DFT code (125 atoms): 2,273 s on 16 vCPUs (Intel Xeon)."]}